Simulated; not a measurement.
{"formula": "C8H24Cl6N2Re", "space_group": "Fm-3m", "property": "magnetic ground state among collinear orders", "method": {"name": "r²SCAN+rVV10", "program": "dft", "known_error": "On insulators without a U in our tests, it told rightly whether a magnet has a net moment or is an antiferromagnet in 124 of 135, missed measured ordered moments by 0.4 μB on average, and gave an order to 9 of 22 that really have none. Its competing phases and elements may have used any of our builds. Put on one zero, their energies agreed within 0.13 meV per atom in nine of ten, but about one magnetic run in fifty ended in another state."}, "notes": ["The moments are spins alone, and a site's is that within a sphere whose radius is about 0.4 of its atom's shortest bond.", "The values with spin–orbit coupling rest on a further run, with no atom moved and the spins started along c. All the others leave it out.", "Without a U, the gap in r²SCAN+rVV10 of a compound with moments on an open d shell can be several times too narrow.", "With spin–orbit coupling a gap in r²SCAN+rVV10 is usually too narrow, so it needn't be nearer the real one than the gap without.", "The magnetic orders were compared without spin–orbit coupling, which is strong on Re, and can change which is lowest."], "caution": "Some of these results are doubtful; see the notes after them.", "values": {"magnetic_order": "ferromagnetic", "kind_of_order_is_decided_in_this_method": false, "net_moment_μB_per_formula_unit": 3.0, "magnetisation_T": 0.066, "site_moments_μB": {"Re": 1.83, "Cl": 0.05}, "with_spin_orbit": {"sizes_of_spin_moments_μB": {"Re": 1.79}, "net_spin_moment_μB_per_formula_unit": 2.94}, "without_it_on_the_same_k_points": {"sizes_of_spin_moments_μB": {"Re": 1.83}, "net_spin_moment_μB_per_formula_unit": 3.0}, "list_of_orders": [{"order": "spins opposed in 2/3 of the Re–Re pairs at 9.10 Å", "energy_meV_per_magnetic_atom": -0.2}, {"order": "spins opposed in half of the Re–Re pairs at 9.10 Å", "energy_meV_per_magnetic_atom": -0.2}, {"order": "parallel spins", "energy_meV_per_magnetic_atom": 0}, {"order": "no moments", "energy_meV_per_magnetic_atom": 1662}]}, "structure": {"cell": {"a": 12.864}, "sites": [["N", "8c", 0.25, 0.25, 0.25], ["H", "96k", 0.1348, 0.1348, 0.2668], ["Re", "4a", 0, 0, 0], ["C", "32f", 0.317, 0.317, 0.317], ["Cl", "24e", 0.1839, 0, 0]], "relaxed_in": "r²SCAN+rVV10", "starting_structure": "a measured one from the Crystallography Open Database"}, "ground_state": {"method": "r²SCAN+rVV10", "program": "dft", "energy_above_hull_meV_per_atom": 100}, "notes_on_the_results": {"notes": ["By their coarse meshes of k-points, the list's energies can be several meV off.", "In a separate calculation of its elastic constants at 0 K, a strain lowered the structure's energy, so it came out mechanically unstable. These values are for it undistorted.", "The magnetic order is undecided, since the lowest states are too close to rank with confidence. One of them has opposed spins and no net moment, and the values are for another. The spins lie 9.1 Å or more apart and hardly couple, so they would be paramagnetic at all but the lowest temperatures.", "No state is clearly lower than this one, of those found from four collinear starts. The list's distances and energies, per Re, are from rougher runs with fewer k-points, on the structure relaxed from parallel spins. With the full k-points, and relaxed only where that promised a gain, the best other state lies 0.2 meV per Re lower. That is so slight that parallel spins are shown by convention. In the list, the state at +1662 is a metal.", "Other spin states of Re were relaxed from the one that is given, of a net 3 μB per Re, with any net moment held. They kept its symmetry, so another distortion could lower them. The state of 1 μB lies 1467 meV per Re higher. Holding a net 5 μB per Re in place of 3 costs 4.8 eV with no atom moved, so that wasn't relaxed."]}}